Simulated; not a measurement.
{"formula": "Bi12TiO20", "space_group": "I23", "property": "an insulator's quasiparticle gap, as photoemission measures it", "method": {"name": "G₀W₀, starting from the crystal as relaxed in r²SCAN", "program": "dft", "settings": {"start": "r²SCAN"}, "as_run": ["G₀W₀ from r²SCAN, by the DFT code, on the structure that r²SCAN relaxed in the DFT code, with the screening's full dependence on frequency and without spin–orbit coupling or phonons."], "by_quantity": ["band gap, least direct gap: G₀W₀ from r²SCAN"], "in_general": "One step of many-body perturbation theory corrects a starting functional's band edges for screened exchange and correlation. Excitons, phonons and spin–orbit coupling, which usually lower absorption edges, are left out. Started from r²SCAN it averaged 0.1 eV above 24 simple solids' measured gaps, and started from HSE06 0.3, scattering by 0.2. From r²SCAN, shallow filled d levels left gaps too narrow, by 1.4 eV in CuCl and 0.5 in ZnO, probably partly because our basis is incomplete. The DFT code calculates the quasiparticle levels. Our own scripts extrapolate them in plane waves and k-points, interpolate the corrections onto the crystal's denser bands, and for heavy atoms may estimate spin–orbit coupling from its effect in r²SCAN."}, "notes": ["G₀W₀ from r²SCAN, by the DFT code, on the structure that r²SCAN relaxed in the DFT code, with the screening's full dependence on frequency and without spin–orbit coupling or phonons."], "structure": {"cell": {"a": 10.217}, "sites": [["Bi", "24f", 0.0159, 0.1769, 0.3189], ["Ti", "2a", 0, 0, 0], ["O", "8c", 0.1932, 0.1932, 0.1932], ["O", "8c", 0.3967, 0.3967, 0.3967], ["O", "24f", 0.0125, 0.3667, 0.7478]], "relaxed_in": "r²SCAN", "starting_structure": "a calculated one from the Materials Project"}, "values": {"band_gap_by_G₀W₀_from_r²SCAN_in_eV": 3.72, "least_direct_gap_by_G₀W₀_from_r²SCAN_in_eV": 4.13, "excess_of_the_least_direct_gap_over_the_band_gap_by_G₀W₀_from_r²SCAN_in_eV": 0.41}, "notes_on_the_results": {"notes": ["Band gap by G₀W₀: 3.72 eV, indirect, from Γ to H. The least direct gap is 4.13 eV, at a point near k = (0.6, 0, 0). Here k is in the reciprocal axes of the conventional cell.", "In r²SCAN, G₀W₀'s two edge states lie 2.86 eV apart. With bare exact exchange in place of r²SCAN's exchange and correlation they would lie 10.1 eV apart, so screening takes back 6.4 eV. The quasiparticles' weights Z are 0.76 at the top and 0.82 at the bottom.", "Convergence: 16 k-points, with the screening and the empty bands cut off at 100 eV, give an unconverged 3.28 eV. Extrapolating the mesh, from 8 and 16 points, changes that by 0.00 eV. Extrapolating the basis, by runs with harder PAW files and cutoffs of up to 260 eV on a coarser mesh, and by a remainder that is fitted to higher cutoffs in small cells, changes it by +0.44 eV. The numerical error is about ±0.10 eV, mostly from the basis.", "Spin–orbit coupling narrows r²SCAN's gap by 0.29 eV. Its effect varies with k, and applied point by point it would leave G₀W₀ with about 3.41 eV."], "on_the_method": {"caveats": ["The numerical error is about ±0.10 eV, mostly from the basis."], "uncertainty_of_the_calculation": {"band gap": "0.1 eV"}}}, "run_times": {"this_calculation": ["G₀W₀@r²SCAN quasiparticle energies with their ground state, 4 runs (33 atoms): from 2.2 min (1 k-point, 1,507 bands, 105 eV screening cutoff) to 12 min (16 k-points, 1,367 bands, 100 eV screening cutoff) on 16 vCPUs, summing to 25 min.", "G₀W₀@r²SCAN quasiparticle energies with their ground state (33 atoms, 1 k-point, 1,367 bands, 100 eV screening cutoff): 2.6 min on 4 vCPUs (AMD EPYC).", "G₀W₀@r²SCAN quasiparticle energies with their ground state (33 atoms, 1 k-point, 5,280 bands, 260 eV screening cutoff): 11 min on 60 vCPUs (Intel Xeon).", "r²SCAN single point with band energies, 2 runs (33 atoms, 3×3×3 k-mesh): 26 s (bands at 1 k-point) and 32 s (bands at 3 k-points) on 4 vCPUs (AMD EPYC).", "r²SCAN+SOC single point with band energies (33 atoms, 3×3×3 k-mesh, with a search for the band edges over many further k-points): 10 min on 16 vCPUs (AMD EPYC).", "Together these used 20 vCPU-hours."]}}